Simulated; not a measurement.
{"formula": "Nb3Au2", "space_group": "I4/mmm", "property": "electron–phonon coupling and superconductivity", "method": {"name": "Harmonic phonons and their coupling to the electrons by linear response in PBEsol, with spin–orbit coupling, and then the isotropic Eliashberg equations, with an assumed μ* of 0.13, the conventional value (arXiv:cond-mat/9604124), which we take at the phonons' root mean square energy", "program": "dft", "known_error": "In our tests on 11 heavy superconductors it gave 0.4 to 3.4 times the measured transition temperatures, and typically 0.8 times."}, "notes": ["The mesh of phonons stands for a supercell 14 Å wide. The electrons' smearing of 0.4 eV, with which the phonons were calculated, can hide a weak charge-density wave. For the sums over the Fermi surface, the phonons and their coupling were interpolated onto a much denser mesh.", "Our own script gets the gap at 0 K, which is Δ and not 2Δ, from the isotropic transition by Mitrović's fit, the coherence length from that gap, and the penetration depth from λ and the plasma energy, as means over directions for a crystal without defects.", "It's in PBEsol since we don't run r²SCAN's linear response with spin–orbit coupling."], "caution": "Some of these results are doubtful; see the notes after them.", "values": {"electron_phonon_coupling_lambda": 0.48, "lambda_by_the_element_that_moves": {"Nb": 0.29, "Au": 0.19}, "three_lowest_branches_share_of_lambda_percent": 27, "most_strongly_coupled_share_of_the_zone_that_gives_half_of_lambda_percent": 45, "superconducting_temperature_K": 0.87, "superconducting_temperature_at_other_mu_star_K": {"0.10": 1.6, "0.16": 0.41}, "superconducting_temperature_anisotropic_K": 1.0, "superconducting_temperature_by_mcmillans_formula_K": 1.0, "superconducting_temperature_by_allen_and_dynes_formula_K": 1.0, "superconducting_gap_meV": 0.13, "gap_spread_percent": 66, "london_penetration_depth_nm": 56, "coherence_length_nm": 450, "sommerfeld_coefficient_with_phonon_enhancement_mJ_per_K2_per_mol_of_formula_units": 12, "states_of_both_spins_at_fermi_level_per_eV_per_atom": 0.69, "plasma_energy_eV": 4.3, "root_mean_square_fermi_speed_1e6_m_per_s": 0.42, "coupling_weighted_logarithmic_mean_phonon_energy_meV": 15, "coupling_weighted_root_mean_square_phonon_energy_meV": 19, "lambda_times_mean_square_phonon_energy_meV2": 170, "phonon_energy_below_which_half_of_lambda_lies_meV": 19, "highest_phonon_energy_meV": 31}, "structure": {"cell": {"a": 3.403, "c": 15.278}, "sites": [["Nb", "2a", 0, 0, 0], ["Nb", "4e", 0, 0, 0.3999], ["Au", "4e", 0, 0, 0.1994]], "relaxed_in": "r²SCAN", "starting_structure": "a measured one from the Crystallography Open Database"}, "ground_state": {"method": "r²SCAN", "program": "dft", "energy_above_hull_meV_per_atom": 0, "magnetic_order": "none"}, "notes_on_the_results": {"notes": ["The values aren't for the structure given, but for the one to which it relaxes again in PBEsol without spin–orbit coupling, where its volume is 2.5% smaller.", "The anisotropic transition temperature is from equations that let the gap vary over the Fermi surface, and follow the density of states away from the Fermi level. At a quarter of that temperature, the middle 90% of the states at the Fermi level have gaps of 0.10 to 0.19 meV, a spread of 66% of their mean.", "With an eighth of the points on the mesh for the Fermi surface, λ comes out within 1%, and the transition within 0.1 K. The full mesh's density of states is within 3% of the converged one. The phonons' own mesh wasn't refined. The phonons were calculated directly at none of the wavevectors that would double the primitive cell, so an instability there could be missed."]}, "run_times": {"this_property": ["PBEsol single point, 2 runs (5 atoms): 2 s (100 k-points) and 8 s (1,125 k-points) on 4 vCPUs (Intel Xeon).", "PBEsol relaxation (5 atoms, 512 k-points, 6 steps): 19 s on 4 vCPUs (Intel Xeon Platinum 8259CL).", "PBEsol+SOC DFPT electron–phonon coupling with its ground state, Boltzmann resistivity and Eliashberg equations (5 atoms, 200 k-points, 25-point q-mesh, 5,400-point fine k- and q-mesh): 94 min on 60 vCPUs (Intel Xeon).", "Together these used 94 vCPU-hours."]}}